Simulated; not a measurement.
{"formula": "Cs2SrNiF6", "space_group": "Fm-3m", "property": "refractive index and optical absorption", "method": {"name": "r²SCAN+U by independent particles, moved to HSE06's gap, without excitons, local fields, phonons or spin–orbit coupling", "program": "dft", "known_error": "We have no test on magnets, and in our tests on 54 other crystals with direct gaps over 1.2 eV, it missed the refractive index measured below the gap by 3% on average."}, "notes": ["In a magnet one shift for all transitions is crude, and those within an ion's own shell, which colour many such crystals, are missing.", "The onsets share the error of HSE06's gap. In our tests on 44 magnetic insulators of 3d metals, HSE06 missed the measured gap, mostly an edge of absorption, by 0.7 eV on average, and was usually too wide.", "The remaining notes are on the crystal's structure and ground state.", "In our tests on five chlorides and bromides, the gap in r²SCAN with a U was up to 1.5 eV too narrow. We have tested no fluoride, whose gap may be several eV too narrow.", "r²SCAN+U can choose the wrong magnetic order, or give one to a crystal that really has none."], "caution": "The crystal's structure or ground state is in some doubt; see the notes after the results.", "structure": {"cell": {"a": 8.887}, "sites": [["Cs", "8c", 0.25, 0.25, 0.25], ["Sr", "4a", 0, 0, 0], ["Ni", "4b", 0.5, 0.5, 0.5], ["F", "24e", 0.2707, 0, 0]], "relaxed_in": "r²SCAN+U (U = 2.4 eV on Ni)", "starting_structure": "a calculated one from the Alexandria database"}, "values": {"refractive_index_at_long_wavelengths": 1.55, "electronic_permittivity": 2.39, "refractive_index_at_589_nm": 1.56, "abbe_number": 83, "onset_of_direct_absorption_at_1_per_μm_eV": 6.87, "onset_above_band_gap_eV": 0.24, "onset_of_direct_absorption_at_10_per_μm_eV": 6.91, "direct_absorption_at_589_nm_per_μm": 0, "efficiency_of_an_ideal_solar_cell_0.5_μm_thick_by_direct_absorption_percent": 0.0}, "ground_state": {"method": "r²SCAN+U", "program": "dft", "energy_above_hull_meV_per_atom": 12, "magnetic_order": "antiferromagnetic", "kind_of_order_is_decided_in_this_method": false}, "notes_on_the_results": {"notes": ["Every transition is moved up by 1.09 eV, which makes the least direct gap 6.63 eV, as in HSE06. That is also its band gap.", "The transition across r²SCAN+U's least direct gap is forbidden or nearly so: its Kane energy 2|p|²/m is under 0.01 eV. The first transition at that point whose mean Kane energy is 1 eV or more lies 2.74 eV higher.", "Up to 14 eV, the mean ε₂, smoothed by 0.1 eV, has 6 peaks, of which the lowest in energy and the most prominent are 0.12 at 6.9 eV, 1.8 at 9.3 eV, 3.1 at 10.9 eV and 2.6 at 12.0 eV.", "The remaining notes are on the crystal's structure and ground state.", "The magnetic order is undecided, since the lowest states are too close to rank with confidence.", "The gap depends on the order: in r²SCAN+U and on the same k-points, another state, with a net moment of 2.0 μB per formula unit, has a gap that is 0.09 eV narrower."]}, "run_times": {"this_property": ["HSE06 single point with band energies (20 atoms, 25 k-points, bands at 3 k-points, spin-polarised): 70 s on 16 vCPUs (Intel Xeon).", "r²SCAN+U single point with independent-particle optics (20 atoms, 108 k-points, 184 bands, k·p interpolation between the k-points, spin-polarised): 32 s on 16 vCPUs (AMD EPYC).", "r²SCAN+U single point with independent-particle optics (20 atoms, 108 k-points, 1 k-point for the optics, 67 empty bands, spin-polarised): 15 s on 16 vCPUs (Intel Xeon).", "Together these used 31 vCPU-minutes."]}}